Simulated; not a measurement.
{"formula": "SmOs4B4", "space_group": "P4_2/n", "property": "Mössbauer parameters", "of": {"nucleus": "189Os"}, "method": {"name": "r²SCAN", "program": "our DFT code", "known_error": "These runs use's own PAW data, which differ from the ground state's."}, "notes": ["The parameters are for atoms at rest. Velocities are for the γ ray of 36.2 keV. The coupling is eQVzz, for the ground level's tabulated quadrupole moment Q of +860 mb (Stone, IAEA, INDC(NDS)-0833, 2021).", "The isomer shift is against a source of ¹⁸⁹Ir, from the density at the nucleus by a straight line that is fitted to the measured shifts of 5 sites. So few sites, none of them in an alloy, make the known error itself unsure, and three of them are complex ions, which we calculated in salts of our own choice. We haven't compared this nucleus's calculated couplings with measured ones. Any hyperfine field from the 4f moments of Sm is left out.", "Spin–orbit coupling is left out, which can move the gradients at and beside Os. In our tests it moved some heavy elements' by next to nothing, and Bi's in Bi₂Se₃ by over half.", "The remaining notes are on the crystal's structure and ground state.", "Sm is calculated as trivalent, with its 4f electrons held in the core, so their moment and levels are left out. Its PAW file is pslibrary's, regenerated with an added f projector that was set by agreement with VASP.", "The ground state's values with spin–orbit coupling are our DFT code's without it, plus the changes that VASP finds in r²SCAN, since our DFT code can't add it with our PAW files that hold 4f electrons in the core."], "values": {"sites": {"Os": {"isomer_shift_mm_per_s": -0.16, "quadrupole_coupling_mm_per_s": 13.7, "Vzz_1e21_V_per_m2": 19.2, "asymmetry": 0.54, "Vzz_axis": "at right angles to c"}}}, "structure": {"origin_choice": 2, "cell": {"a": 7.559, "c": 3.991}, "sites": [["Sm", "2a", 0.25, 0.25, 0.25], ["Os", "8g", 0.1042, 0.6432, 0.1372], ["B", "8g", 0.0312, 0.914, 0.1391]], "relaxed_in": "r²SCAN", "starting_structure": "a calculated one from the Materials Project"}, "ground_state": {"method": "r²SCAN", "program": "our DFT code", "energy_above_hull_meV_per_atom": 0, "magnetic_order_without_4f_moments": "none"}, "notes_on_the_results": {"notes": ["By Löwdin's projections in our DFT code, Os's d orbitals hold 6.87 electrons, and dxy + dx²−y² − (dxz + dyz)/2 − dz² is −0.18, with z along the axis of Vzz. These counts move charge from anions to cations, so they compare only between sites with like neighbours, and to about 0.03 electron. A positive imbalance makes Vzz more positive, but uneven p orbitals, which aren't counted, often outweigh it."]}, "run_times": {"this_property": ["Our DFT code, r²SCAN single point with electric field gradients (18 atoms, 792 k-points): 2.3 min on 4 vCPUs (Intel Xeon).", "Our DFT code, r²SCAN single point with electric field gradients on a coarser k-mesh as a check (18 atoms, 400 k-points): 23 s on 4 vCPUs (Intel Xeon).", "Our DFT code, r²SCAN single point (18 atoms, 400 k-points): 12 s on 16 vCPUs (AMD EPYC).", "Together these used 14 vCPU-minutes."]}}